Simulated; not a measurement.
{"formula": "Ni3PdN", "space_group": "Pm-3m", "property": "plasma frequency and Fermi velocity", "method": {"name": "r²SCAN", "program": "The DFT code and BoltzTraP2 26.3.1", "known_error": "In our tests on 28 metals, its plasma frequencies missed the measured ones by 13% in the median and were mostly too high, most of all in the magnets Fe and FeSn, at 1.7 and 2.6 times the measured."}, "notes": ["BoltzTraP2 interpolated the bands from 146 irreducible k-points. The sums over the Fermi surface are at 300 K, without spin–orbit coupling. The plasma frequency is Drude's, unscreened. All electrons are taken to have one mean free path λ, which isn't calculated. Correlations that make electrons heavier are left out.", "These are the figures of the magnetic order that is given, and can change much with that order.", "The remaining notes are on the crystal's structure and ground state.", "r²SCAN can give a metal moments that are too large, or that the real one lacks, and can choose the wrong order."], "structure": {"cell": {"a": 3.765}, "sites": [["Ni", "3c", 0, 0.5, 0.5], ["Pd", "1a", 0, 0, 0], ["N", "1b", 0.5, 0.5, 0.5]], "relaxed_in": "r²SCAN", "starting_structure": "a calculated one from the Alexandria database"}, "values": {"plasma_frequency_eV": 4.41, "rms_fermi_velocity_1e5_m_per_s": 2.58, "resistivity_times_mean_free_path_1e-16_ohm_m2": 7.87, "spin_polarisation_of_current_percent": 14}, "ground_state": {"method": "r²SCAN", "program": "dft", "energy_above_hull_meV_per_atom": 0, "magnetic_order": "ferromagnetic"}, "notes_on_the_results": {"notes": ["The mean plasma frequency is 3.34 eV for the majority spin and 2.89 eV for the minority spin, which add in squares. In these sums the two spins have 0.20 and 1.00 states per eV and atom, with root-mean-square velocities of 4.80 and 1.85 × 10⁵ m/s. With one relaxation time, the current's spin polarisation is 14%, in favour of the majority spin.", "The remaining notes are on the crystal's structure and ground state.", "The crystal's relaxation began in space group Imma with 10 atoms in the primitive cell, and ended within 0.03 Å of the higher symmetry of space group Pm-3m."]}, "run_times": {"this_property": ["r²SCAN single point with band energies, 3 runs (5 atoms, 13×13×13 k-mesh, spin-polarised): from 15 s (bands at 60 k-points) to 29 s (bands at 320 k-points) on 4 vCPUs (AMD EPYC), summing to 62 s.", "BoltzTraP2, band interpolation and Boltzmann transport, 2 runs (5 atoms, 12 bands): 9 s (60 irreducible k-points) and 11 s (146 irreducible k-points) on 4 vCPUs (AMD EPYC).", "Together these used 5.5 vCPU-minutes."]}}